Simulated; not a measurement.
{"formula": "C16H6Cu2N16", "space_group": "P2_1/c", "property": "magnetic ground state among collinear orders", "method": {"name": "r²SCAN+rVV10", "program": "dft", "known_error": "On insulators without a U in our tests, it told rightly whether a magnet has a net moment or is an antiferromagnet in 124 of 135, missed measured ordered moments by 0.4 μB on average, and gave an order to 9 of 22 that really have none. Its competing phases and elements may have used any of our builds. Put on one zero, their energies agreed within 0.13 meV per atom in nine of ten, but about one magnetic run in fifty ended in another state."}, "notes": ["The moments are spins alone, and a site's is that within a sphere whose radius is about 0.4 of its atom's shortest bond.", "A label such as N1 counts that element's sites, in the structure's order.", "Without a U, the gap in r²SCAN+rVV10 of a compound with moments on an open d shell can be several times too narrow."], "caution": "Some of these results are doubtful; see the notes after them.", "values": {"magnetic_order": "antiferromagnetic", "kind_of_order_is_decided_in_this_method": true, "net_moment_μB_per_formula_unit": 0.0, "site_moments_μB": {"Cu": [0.65, -0.65], "N1": [0.05, -0.05], "N3": [0.04, -0.04]}, "list_of_orders": [{"order": "the ground state's order (spins opposed in all of the Cu–Cu pairs at 5.50 Å, all at 6.19 Å and all at 6.29 Å)", "energy_meV_per_magnetic_atom": -18.0}, {"order": "spins opposed in all of the Cu–Cu pairs at 5.50 Å, none at 6.19 Å and all at 6.29 Å", "energy_meV_per_magnetic_atom": -18.0}, {"order": "spins opposed in all of the Cu–Cu pairs at 5.50 Å, half at 6.19 Å and all at 6.29 Å", "energy_meV_per_magnetic_atom": -17.3}, {"order": "spins opposed in all of the Cu–Cu pairs at 5.50 Å, half at 6.19 Å and none at 6.29 Å", "energy_meV_per_magnetic_atom": -17.3}, {"order": "parallel spins", "energy_meV_per_magnetic_atom": 0}]}, "structure": {"cell": {"a": 7.542, "b": 10.922, "c": 12.169, "beta": 112.35}, "sites": [["Cu", "4e", 0.1877, 0.0258, 0.2417], ["C", "4e", 0.0547, 0.5549, 0.5015], ["C", "4e", 0.1259, 0.7076, 0.3983], ["C", "4e", 0.1321, 0.0417, 0.6529], ["C", "4e", 0.2533, 0.7445, 0.0048], ["C", "4e", 0.2756, 0.695, 0.6091], ["C", "4e", 0.277, 0.2495, 0.9015], ["C", "4e", 0.4243, 0.1402, 0.0748], ["C", "4e", 0.42, 0.0505, 0.63], ["N", "4e", 0.023, 0.6084, 0.3978], ["N", "4e", 0.0189, 0.0412, 0.6966], ["N", "4e", 0.177, 0.5921, 0.6068], ["N", "4e", 0.2572, 0.1823, 0.3234], ["N", "4e", 0.2383, 0.0427, 0.5911], ["N", "4e", 0.2804, 0.1684, 0.9779], ["N", "4e", 0.4148, 0.5614, 0.8488], ["N", "4e", 0.4594, 0.6056, 0.3358], ["H", "4e", 0.1031, 0.7507, 0.8135], ["H", "4e", 0.3332, 0.6624, 0.0046], ["H", "4e", 0.3716, 0.7281, 0.6953]], "relaxed_in": "r²SCAN+rVV10", "starting_structure": "a measured one from the Crystallography Open Database"}, "ground_state": {"method": "r²SCAN+rVV10", "program": "dft", "energy_above_hull_meV_per_atom": 338}, "notes_on_the_results": {"notes": ["By their coarse meshes of k-points, the list's energies can be several meV off.", "The crystal's relaxation moved far from the starting structure.", "Spins are opposed in all of the Cu–Cu pairs at 5.50 Å and in all at 6.19 Å. The spins form alternating (011) layers, 3.8 to 4.0 Å apart.", "This is the lowest state found from 14 collinear starts. The list's distances and energies, per Cu, are from rougher runs with fewer k-points, on the structure relaxed from parallel spins. With the two compared states relaxed and with the full k-points, this state lies 18.1 meV per Cu below parallel spins. The list leaves out further states, from −17.3 up."]}}